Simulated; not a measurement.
{"material": "amorphous Sb₃₄Ge₁₉Se₂₄Te₂₃", "family": "selector and phase-change alloys", "design": {"base": "Sb", "second": "Ge", "second_percent": 19, "third": "Te", "third_percent": 23, "fourth": "Se", "fourth_percent": 24}, "nominal_atomic_percent": {"Ge": 19.0, "Sb": 34.0, "Se": 24.0, "Te": 23.0}, "method": "One cell of this glass, which learned potentials quenched from the melt and DFT then relaxed. One cell's values scatter about the glass's. The melts were cooled under a load, which was chosen to bring six trial glasses near their measured densities. So fast a quench leaves more disorder than a real glass has, and the composition may really crystallise or unmix. VASP then calculated the cells in r²SCAN+rVV10 at one k-point, without spin. A cell counts as relaxed if no force is over 0.15 eV/Å. A learned potential proposes how the ions follow a strain or a field, and directions in which it slides are pinned. That can leave one cell's modulus a fifth too high. The moduli are Voigt's averages, an upper bound. Neighbours are counted within 0.4 Å of the sum of their covalent radii but not across four-membered rings, and their means are over the atoms. The mean bond length averages each kind of bond's median. The formation energy is from the elements' crystals and molecules, whose runs had their own cutoff and k-meshes, with no correction. The electrons' responses are plain r²SCAN's. The spectrum is of independent electrons on a finer mesh, with the empty bands raised by HSE06's shift. Tauc's line is fitted where α is 100,000 to 400,000 per cm. The index is at 1550 nm, from that spectrum alone. The index leaves out the defects' absorption, below the Tauc gap or under 0.25 eV in r²SCAN. A nearly gapless cell's index can be a fifth from the others'.", "check_against_measurements": {"summary": "Against measurements on chalcogenide films and glasses, this method's mean error, and its root-mean-square error in a change, were: density 3% low and 4% (32 cases, and 1 with no value); Young's modulus 14% low and 20% (32 cases); index 7% high and 11% (18 cases); dielectric constant κ 4% high and 24% (8 cases, and 2 with no value); Tauc gap 22% low and 29% (27 cases). Over amorphous materials of all sorts, they were 1% high and 2% for 50 bond lengths, and 1% high and 13% for 53 coordination numbers. Between like materials the Tauc gap did no better than predicting no change. There were too few cases to judge dielectric constant κ. No formation energy or thermal conductivity was compared.", "properties": {"density": {"bar": "met", "least_change_taken_as_resolved": "10%"}, "Young's modulus": {"bar": "missed, with an error in a change of 20%, against a bar of 13% and 44% for predicting no change", "least_change_taken_as_resolved": "22%"}, "refractive index": {"bar": "missed, with an error in a change of 11%, against a bar of 3.5% and 22% for predicting no change", "least_change_taken_as_resolved": "13%"}, "mean bond length": {"bar": "missed, with an error in a change of 2.7% among films, against a bar of 2% and 22% for predicting no change", "least_change_taken_as_resolved": "4%"}, "mean coordination number": {"bar": "missed, with an error in a change of 13% (15% among films), against a bar of 10% and 69% for predicting no change", "least_change_taken_as_resolved": "17%"}}, "failed": {"Tauc gap, between like materials": "an error in a change of 29%, against a bar of 9% and 24% for predicting no change"}}, "atoms_in_the_cell": {"Ge": 19, "Sb": 34, "Se": 24, "Te": 23}, "density_g_per_cm3": 5.433, "youngs_modulus_gpa": 21.882, "mean_coordination": 2.82, "mean_bond_length_angstrom": 2.691, "formation_energy_ev_per_atom": -0.027, "refractive_index": 4.605, "tauc_gap_ev": 0.501, "bulk_modulus_gpa": 20.475, "shear_modulus_gpa": 8.277, "electronic_dielectric_constant": 16.838, "hse06_gap_between_levels_at_gamma_ev": 0.653, "failures": [], "structure_from_the_learned_potential": {"cubic_cell_side_angstrom": 14.569, "positions_angstrom": {"Ge": [[6.588, 7.411, 14.119], [11.855, 9.959, 6.587], [9.603, 7.544, 2.099], [1.373, 3.264, 1.612], [3.387, 0.199, 1.42], [11.791, 4.293, 2.913], [5.844, 0.459, 1.681], [3.656, 12.047, 9.797], [12.421, 1.615, 0.713], [1.268, 0.131, 8.262], [6.33, 10.063, 8.898], [0.317, 10.139, 4.238], [3.197, 3.153, 8.275], [9.793, 11.346, 10.299], [13.61, 13.696, 7.723], [12.605, 8.745, 10.71], [13.156, 6.863, 4.57], [6.611, 9.778, 11.34], [6.48, 4.306, 9.24]], "Sb": [[5.258, 4.309, 3.018], [7.946, 9.528, 3.088], [2.637, 10.07, 0.721], [14.208, 1.469, 2.646], [5.979, 8.03, 4.773], [10.722, 9.476, 13.718], [1.589, 0.484, 10.876], [4.996, 6.52, 9.106], [4.194, 10.232, 5.61], [9.353, 12.714, 8.038], [2.535, 0.711, 3.934], [12.018, 3.946, 14.078], [11.873, 1.963, 6.641], [3.232, 6.062, 11.319], [10.512, 13.51, 13.689], [14.459, 7.863, 8.983], [7.217, 14.241, 13.253], [13.306, 10.399, 12.7], [2.025, 12.924, 14.494], [8.972, 4.799, 11.876], [2.202, 8.754, 11.007], [9.088, 1.542, 5.841], [6.68, 12.429, 4.322], [5.661, 2.413, 7.53], [5.798, 4.843, 5.864], [14.328, 13.222, 1.678], [4.899, 0.032, 5.429], [13.406, 1.798, 11.028], [1.453, 6.684, 3.248], [1.063, 12.692, 4.207], [9.449, 2.805, 3.303], [9.206, 10.497, 6.251], [6.733, 0.818, 10.666], [14.35, 5.546, 10.88]], "Se": [[10.403, 9.092, 9.8], [11.658, 7.979, 1.01], [0.656, 5.461, 1.018], [11.873, 0.386, 8.819], [0.509, 9.066, 2.061], [10.703, 6.362, 3.931], [12.495, 10.083, 4.275], [11.587, 12.447, 11.408], [6.985, 1.836, 0.121], [3.981, 9.709, 8.671], [8.157, 11.403, 12.097], [7.481, 7.616, 11.877], [12.965, 14.498, 13.622], [2.938, 5.514, 7.782], [4.869, 14.283, 12.038], [1.466, 2.131, 6.957], [13.344, 4.376, 4.794], [7.017, 12.96, 1.764], [7.59, 8.575, 7.615], [10.727, 11.539, 0.761], [6.284, 1.673, 3.701], [14.347, 3.368, 13.051], [13.557, 3.73, 9.241], [2.835, 2.886, 10.588]], "Te": [[12.158, 7.345, 7.103], [12.826, 14.129, 5.281], [10.486, 0.414, 1.914], [1.111, 11.95, 10.674], [2.634, 3.774, 3.964], [6.302, 3.462, 11.74], [8.103, 5.701, 0.892], [9.385, 13.147, 4.729], [11.834, 6.464, 11.852], [0.722, 8.31, 13.368], [4.316, 7.22, 2.567], [2.862, 12.933, 7.223], [10.435, 2.429, 12.222], [4.257, 6.237, 13.948], [4.348, 10.377, 12.432], [3.552, 11.538, 3.114], [1.78, 8.681, 5.882], [6.562, 12.61, 8.251], [9.022, 4.838, 9.075], [8.572, 4.553, 5.708], [6.572, 9.819, 0.618], [3.136, 2.358, 14.526], [13.6, 11.139, 8.288]]}}, "structure_relaxed_by_dft": {"cubic_cell_side_angstrom": 14.68, "positions_angstrom": {"Ge": [[6.804, 7.455, 14.171], [12.052, 9.91, 6.658], [9.778, 7.677, 2.147], [1.392, 3.229, 1.657], [3.359, 14.622, 1.438], [11.653, 4.436, 2.937], [5.82, 0.336, 1.706], [3.647, 12.177, 9.709], [12.484, 1.732, 0.786], [1.058, 0.108, 8.305], [6.453, 10.179, 8.944], [0.574, 10.241, 4.246], [3.149, 3.105, 8.206], [9.895, 11.466, 10.353], [13.427, 13.949, 7.731], [12.712, 8.867, 10.811], [13.387, 6.78, 4.615], [6.729, 9.837, 11.38], [6.495, 4.219, 9.27]], "Sb": [[5.249, 4.112, 3.036], [8.073, 9.639, 3.072], [2.675, 10.063, 0.787], [14.298, 1.489, 2.695], [6.141, 7.997, 4.69], [10.888, 9.651, 13.855], [1.476, 0.48, 10.91], [4.982, 6.47, 9.111], [4.398, 10.217, 5.458], [9.568, 12.645, 7.886], [2.392, 0.339, 3.912], [12.205, 4.07, 14.245], [11.739, 2.299, 6.864], [3.372, 6.073, 11.456], [10.565, 13.671, 13.826], [14.611, 8.0, 9.089], [7.189, 14.192, 13.394], [13.51, 10.528, 12.785], [1.829, 12.853, 14.67], [9.044, 4.893, 11.916], [2.444, 8.823, 11.152], [8.963, 1.916, 5.963], [6.639, 12.534, 4.446], [5.64, 2.453, 7.375], [5.694, 4.898, 5.819], [14.246, 13.339, 1.73], [4.705, 14.576, 5.573], [13.475, 1.943, 11.079], [1.666, 6.645, 3.253], [0.493, 12.918, 4.446], [9.315, 3.004, 3.331], [9.344, 10.282, 6.23], [6.979, 0.784, 10.82], [14.526, 5.69, 10.998]], "Se": [[10.535, 9.19, 9.876], [11.827, 8.184, 1.071], [0.8, 5.468, 1.023], [11.741, 0.556, 8.933], [0.556, 9.114, 2.07], [10.847, 6.58, 4.061], [12.82, 9.998, 4.349], [11.672, 12.553, 11.567], [6.957, 1.71, 0.119], [4.093, 9.812, 8.685], [8.272, 11.45, 12.199], [7.572, 7.644, 11.868], [12.971, 0.096, 13.737], [2.777, 5.519, 8.029], [4.973, 14.396, 12.007], [1.356, 2.072, 6.979], [13.289, 4.248, 4.795], [7.201, 13.092, 1.918], [7.772, 8.654, 7.667], [10.864, 11.71, 0.795], [6.099, 1.575, 3.75], [14.501, 3.417, 13.105], [13.809, 3.904, 9.311], [3.279, 2.405, 10.439]], "Te": [[12.471, 7.295, 7.228], [12.64, 14.645, 5.327], [10.529, 0.571, 2.032], [1.076, 11.929, 10.664], [2.594, 3.823, 4.029], [6.411, 3.442, 11.824], [8.323, 5.797, 0.883], [9.152, 13.703, 4.993], [11.971, 6.578, 11.965], [0.742, 8.362, 13.391], [4.473, 7.251, 2.496], [2.651, 12.917, 7.25], [10.481, 2.583, 12.514], [4.504, 6.192, 14.018], [4.466, 10.432, 12.513], [3.764, 11.478, 3.04], [1.974, 8.742, 5.924], [6.768, 12.706, 8.362], [9.047, 4.837, 9.078], [8.47, 4.967, 5.657], [6.713, 9.83, 0.591], [3.215, 2.234, 0.11], [13.652, 11.349, 8.344]]}}, "run_times": ["melt and quench on a learned NEP in LAMMPS, and an anneal on PET-MAD-S 1.6, 6 runs (100 atoms): 847 to 1,179 s each on 4 vCPUs (AMD EPYC).", "r²SCAN+rVV10 relaxation in VASP, 6 runs (100 atoms): 532 to 2,432 s each on 16 vCPUs (AMD EPYC, Intel Xeon).", "r²SCAN response to a field in VASP, with no result, 3 runs: 71 to 9,428 s each on 16 vCPUs (AMD EPYC).", "r²SCAN+rVV10 elastic constants in VASP, 6 runs (100 atoms): 881 to 1,640 s each on 16 vCPUs (AMD EPYC).", "HSE06 levels in VASP, 4 runs (100 atoms): 128 to 255 s each on 16 vCPUs (AMD EPYC).", "r²SCAN optical spectrum in VASP, 4 runs (100 atoms): 590 to 1,163 s each on 16 vCPUs (AMD EPYC).", "r²SCAN response to a field in VASP (100 atoms): 5,348 s on 16 vCPUs (AMD EPYC).", "r²SCAN+rVV10 force constants in VASP (100 atoms): 679 s on 16 vCPUs (AMD EPYC)."]}